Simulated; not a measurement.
{"formula": "Na2Mn3Cl8", "space_group": "R-3m", "property": "orbital make-up of the electronic states", "method": {"name": "r²SCAN+U (U = 1.7 eV on Mn), with Löwdin's projections of the states", "program": "our DFT code", "known_error": "In our tests on eleven compounds of Cr to Ni, VASP's U, which acts on other orbitals than our DFT code's, gave the d states 1 to 9 points more of the valence edge, in one made the lowest empty state another band's, and moved the d states' centre up by up to 0.4 eV and the anion's p down by up to 0.6 in the five where those were compared, while another choice of orbitals often changes a share by 10 to 60% of itself."}, "notes": ["Our DFT code projects the states on free atoms' orbitals, made orthogonal by Löwdin's method, and our own script averages over energy, so counts and shares are approximate.", "A shell's centre is the mean energy of the middle 80% of its filled states, over all its element's atoms, and its marks are the means around their 10% and 90% points. Its count includes its share of the bonds, so a formally empty shell has one too.", "Energies are from the valence-band top, and states are counted down to −12 eV, or −17 for Cl 3p. A shell may have gaps between its marks, so its centre is a mean and needn't be a level. Weight in a distant band can pull a mark far out, and the centre too.", "The U lowers the filled states of the shell that it acts on and raises the empty ones, so these figures depend on its size.", "The shares of the highest filled and the lowest empty state are means over any states that are degenerate with them. Those within 0.3 eV can differ, since a flatter band nearby can outweigh that state.", "The rest of the states lies in shells that aren't named, such as most elements' outer s, or in no orbital, as between the atoms. Most metals' empty p shells aren't projected on, so their neighbours' counts and shares take in part of that weight.", "The remaining notes are on the crystal's structure and ground state.", "In our tests on five chlorides and bromides, the gap in r²SCAN with a U was up to 1.5 eV too narrow.", "r²SCAN+U can choose the wrong magnetic order, or give one to a crystal that really has none."], "caution": "The crystal's structure or ground state is in some doubt; see the notes after the results.", "values": {"filled_shells": {"Mn 3d": {"electrons_per_atom": 5.2, "centre_eV": -2.75, "lower_mark_eV": -4.1, "upper_mark_eV": -0.6}, "Cl 3p": {"electrons_per_atom": 5.7, "centre_eV": -2.33, "lower_mark_eV": -3.9, "upper_mark_eV": -0.9}}, "shares_within_0.3_eV_of_the_valence_band_top_percent": {"Cl 3p": 65, "Mn 3d": 34, "the rest": 1}, "shares_within_0.3_eV_of_the_conduction_band_bottom_percent": {"Mn 3d": 89, "Cl 3p": 2, "the rest": 9}, "shares_of_the_highest_filled_state_percent": {"Cl 3p": 67, "Mn 3d": 33}, "shares_of_the_lowest_empty_state_percent": {"Mn 3d": 90, "Cl 3p": 1, "the rest": 9}}, "structure": {"cell": {"a": 7.46, "c": 19.616}, "sites": [["Na", "6c", 0, 0, 0.3418], ["Mn", "9d", 0.5, 0, 0.5], ["Cl", "6c", 0, 0, 0.0952], ["Cl", "18h", 0.1585, 0.8415, 0.2399]], "relaxed_in": "r²SCAN+U (U = 1.7 eV on Mn)", "starting_structure": "a measured one from the Crystallography Open Database"}, "ground_state": {"method": "r²SCAN+U", "program": "our DFT code", "energy_above_hull_meV_per_atom": 1, "magnetic_order": "antiferromagnetic", "kind_of_order_is_decided_in_this_method": false}, "notes_on_the_results": {"notes": ["The remaining notes are on the crystal's structure and ground state.", "The magnetic order is undecided, since the lowest states are too close to rank with confidence.", "The gap depends on the order: in r²SCAN+U and on the same k-points, another state, with a net moment of 15.0 μB per formula unit, has a gap that is 0.06 eV narrower."]}, "run_times": {"this_property": ["Our DFT code, r²SCAN+U single point with density of states (26 atoms, 4×4×4 k-mesh, 9×9×9 k-mesh for the density of states, spin-polarised): 58 s on 16 vCPUs (AMD EPYC)."]}}